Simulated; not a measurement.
{"formula": "La6Ir2AsSe3", "space_group": "C2/m", "property": "electric field gradients and quadrupole couplings", "method": {"name": "r²SCAN+rVV10", "program": "our DFT code", "known_error": "These runs use's own PAW data, which differ from the ground state's."}, "notes": ["The gradients are for atoms at rest. Vzz is the tensor's principal value of largest size. A coupling is the size of eQVzz/h, for the isotope's tabulated quadrupole moment Q (Stone, IAEA, INDC(NDS)-0833, 2021). A site's number counts its element's sites in the structure's order.", "Spin–orbit coupling is left out, which can move the gradients at and beside Ir. In our tests it moved some heavy elements' by next to nothing, and Bi's in Bi₂Se₃ by over half."], "caution": "Some of these results are doubtful; see the notes after them.", "structure": {"cell": {"a": 18.849, "b": 4.231, "c": 8.785, "beta": 105.6}, "sites": [["La", "4i", 0.1674, 0, 0.1056], ["La", "4i", 0.1739, 0, 0.5723], ["La", "4i", 0.4895, 0, 0.7488], ["Ir", "4i", 0.3321, 0, 0.6657], ["As", "2a", 0, 0, 0], ["Se", "2c", 0, 0, 0.5], ["Se", "4i", 0.3387, 0, 0.1629]], "relaxed_in": "r²SCAN+rVV10", "starting_structure": "a calculated one from the Alexandria database"}, "values": {"sites": {"La1": {"Vzz_1e21_V_per_m2": 3.05, "asymmetry": 0.76, "isotope": "139La", "quadrupole_coupling_size_MHz": 15.2, "highest_NQR_line_MHz": 3.06}, "La2": {"Vzz_1e21_V_per_m2": -5.12, "asymmetry": 0.19, "isotope": "139La", "quadrupole_coupling_size_MHz": 25.5, "highest_NQR_line_MHz": 5.44}, "La3": {"Vzz_1e21_V_per_m2": 4.55, "asymmetry": 0.24, "isotope": "139La", "quadrupole_coupling_size_MHz": 22.6, "highest_NQR_line_MHz": 4.82}, "Ir": {"Vzz_1e21_V_per_m2": 13.2, "asymmetry": 0.86, "Vzz_axis": "at 20° to its shortest bond (to La)", "isotope": "191Ir", "quadrupole_coupling_size_MHz": 261, "highest_NQR_line_MHz": 146}, "As": {"Vzz_1e21_V_per_m2": 1.93, "asymmetry": 0.31, "isotope": "75As", "quadrupole_coupling_size_MHz": 14.5, "highest_NQR_line_MHz": 7.37}, "Se1": {"Vzz_1e21_V_per_m2": 0.63, "asymmetry": 0.19}, "Se2": {"Vzz_1e21_V_per_m2": 0.87, "asymmetry": 0.78}}}, "ground_state": {"method": "r²SCAN+rVV10", "program": "our DFT code", "energy_above_hull_meV_per_atom": 19, "magnetic_order": "none"}, "repeats": [{"of": "a calculation of field gradients", "report": ["Electric field gradients at Ir, by VASP in r²SCAN+rVV10, for the crystal at rest. Vzz is the tensor's principal value of largest size, in 10²¹ V/m², and η its asymmetry. C_Q is the size of eQVzz/h, for ¹⁹¹Ir, which has spin 3/2 and Q = +816 mb. Every atom is held where it was in our DFT code's calculation of the field gradients.", "Ir: Vzz = +13.5 at 22° to its shortest bond (to La) and η = 0.92, so ¹⁹¹Ir has C_Q = 266 MHz and its NQR line at 150 MHz. A coarser mesh of k-points changes it by 6%.", "Vzz at other sites: La1 +3.38 (with η = 0.81, so of unsure sign), La2 −5.14, La3 +4.99, As +1.88, Se1 +0.63, Se2 +0.83 (with η = 0.85, so of unsure sign).", "Spin–orbit coupling is left out, which can move the gradients at and beside Ir.", "The number of sites follows from the structure, which the repeat holds, so it isn't checked.", "In our repeats of about 150 crystals, VASP's gradients of over 10²¹ V/m² at Os to Hg differed in size from those of our DFT code by a median 19%, and were the larger four times in five."]}], "notes_on_the_results": {"notes": ["At Ir, a coarser mesh of k-points changes the gradient by 5%.", "By Löwdin's projections in our DFT code, Ir's d orbitals hold 8.18 electrons, and dxy + dx²−y² − (dxz + dyz)/2 − dz² is +0.04, with z along the axis of Vzz. These counts move charge from anions to cations, so they compare only between sites with like neighbours, and to about 0.03 electron. A positive imbalance makes Vzz more positive, but uneven p orbitals, which aren't counted, often outweigh it.", "The gradient at Ir is less sure than the known error says.", "At La1, La2, La3, As, Se1 and Se2, a coarser mesh of k-points may change the gradient by up to a quarter, or by 0.04 × 10²¹ V/m² where it is small.", "Where the asymmetry is near 1, Vzz's sign and axis say little."]}, "run_times": {"this_property": ["Our DFT code, r²SCAN+rVV10 single point with electric field gradients (12 atoms, 600 k-points): 59 s on 16 vCPUs (Intel Xeon).", "Our DFT code, r²SCAN+rVV10 single point with electric field gradients on a coarser k-mesh as a check (12 atoms, 288 k-points): 2.9 min on 4 vCPUs (Intel Xeon).", "Our DFT code, r²SCAN+rVV10 single point (12 atoms, 288 k-points): 27 s on 16 vCPUs (AMD EPYC).", "Together these used 35 vCPU-minutes."]}}